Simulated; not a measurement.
{"film": "amorphous InGaZnO₄ of low density (5.53 g/cm³)", "defect": "one H in an oxygen vacancy", "method": "Plane-wave PAW DFT in VASP 6.6.1, with the potentials In_d, Ga_d_GW, Zn, O and H, at 450 eV, in a periodic amorphous cell of about 72 metal atoms, made self-consistent at the one k-point (¼, ¼, ¼). Each run begins with a rough one in PBEsol, which in a charged cell gives a BRMIX warning, as it starts from neutral atoms. Every run is a single point at a structure that r²SCAN relaxed in our DFT code, in a cell that a learned potential had quenched. A defect's structure is a minimum from a search about one site. It needn't be the lowest there, nor its charge the stable one. The cell has one defect for about 100 O, and a uniform background cancels any charge. Its O are matched to the perfect film's by the least movement, which also names any vacant site, and a distance from the defect is from the nearest of that site and its H. r²SCAN and LAK are meta-GGAs, and HSE06 is a screened hybrid. A shift is a core electron's binding energy, as XPS sees it, less its element's mean in the perfect cell. An initial-state shift has no hole, and is that of the depth of r²SCAN's 1s level, for the metals too. A shift with the hole comes from the cost in total energy of taking an electron from one atom's O 1s, In 3d, Ga 2p or Zn 2p shell and out of the cell, while the valence electrons relax, without spin, and the atoms and the other core electrons are held. That cost less the 1s level's depth is set against its mean over eight O, or two atoms of that metal, drawn at random from the perfect cell, and the difference is added to the initial-state shift. A defect's cell is aligned with the perfect one on the levels of the half of the atoms that lie furthest from the defect. The atoms described are any hydroxyl's O, the nearest metal to any H on metal and, where electrons are trapped, the nearby metal or pair of metals whose spheres gain most s electrons in r²SCAN. Beside an H, those must also match the metals that hold the electrons in our DFT code. If that leaves no O or no metal, the most changed one is added, which is that within 4 Å whose 1s level the defect moves most, up or down. In, Ga and Zn count as bonded to O within 2.65, 2.35 and 2.5 Å, and to H within 2.45, 2.2 and 2.25, and H to O within 1.3.", "film's_making": "The film is modelled by 8 cubic, periodic and stoichiometric cells of 168 atoms, with no surface and no hydrogen of their own. A learned potential cooled each from a melt, at 10 K/ps from 1,900 to 700 K, in a swollen box that it then released, which left it less dense, with wider voids. r²SCAN relaxed the cells to zero pressure, though a cube keeps a shear stress of about 1 GPa, and aged them: it put a vacancy (neutral, and +2) or a proton at each O, or a hydride beside each metal atom, relaxed, undid that and relaxed again, and kept any form that was over 0.04 eV lower with no O–O or metal–metal bond. A wider search can still find lower ones. A sputtered or ALD film isn't made so, and its structure may differ.", "known_errors": "An initial-state shift can have the wrong sign beside a defect: in our first 450 or so defects, r²SCAN's hole added 0.4 to 1.0 eV at a hydroxyl, and took 0.3 to 1.0 eV from a metal with trapped electrons, 0.2 ± 0.1 from a hydride's metal and 0.1 ± 0.2 from an O beside a vacancy. Beside a charged defect that was alone, with no free carriers, the shifts would be roughly 0.2 eV higher for each positive charge and lower for each negative one, which can be 100% of them, and that isn't added. The few drawn atoms leave the zero of the shifts with a hole unsure by about 0.04 eV, or 8% of a shift of 0.5 eV. In five defects' cells, a cutoff of 600 eV or four k-points moved r²SCAN's shifts by at most 0.01 eV, or 2% of their mean size. Between gases, such shifts were within about 5% of those of PySCF with all electrons, though each metal had only two or three gases. No larger cell was tried, and no second code has repeated a film.", "lab_check": "Against hydroxyls' measured O 1s shifts in eight crystalline hydroxides and oxyhydroxides, r²SCAN's were 14% (0.16 eV) off on average, mostly too small, which passes our bar of 25%. LAK's and HSE06's were 12% off. In amorphous InGaZnO₄, ZnGa₂O₄ and ZnAl₂O₄, seven separations of O 1s from a metal's line, less the same in that metal's own oxide, were 92% (0.23 eV) off in r²SCAN, which misses that bar, though the sources themselves scatter by 0.1 to 0.3 eV. The shifts of metal–metal bonds in GaSe and InSe had the right sign and were 33% too small, but are too few for a test. No shift at a vacancy or a hydride was checked.", "series": "XPS shifts: single H atoms in oxygen vacancies in amorphous InGaZnO₄ of low density (5.53 g/cm³)", "cell": {"name": "cell 1, site 111", "atoms_with_no_defect": "In24 Ga24 Zn24 O96", "side_Å": 13.11, "film's_density_g/cm³": 5.53}, "charge": "−1", "hydrogen_is": "H on metal", "metals_about_the_vacant_site_in_the_perfect_film": "InGa2", "atoms_within_4_Å_of_the_defect_or_described_below,_by_their_numbers_in_this_cell,_xyz_in_Å": "the vacant site: 0.22 0.12 -0.06; H 167: 0.00 0.00 0.00; Ga 35: 0.58 -1.38 0.43; In 12: -0.28 0.35 -2.26; O 122: 0.23 2.20 -1.33; Ga 29: 1.54 2.33 -0.09; O 139: -0.08 -1.72 2.15; O 154: 2.40 -1.57 0.36; O 134: -0.14 -2.82 -0.54; O 95: -2.35 0.35 -1.74; O 94: -2.16 1.55 1.29; O 105: 3.09 1.26 0.06; O 114: 0.80 2.70 1.60; O 127: 1.97 0.07 2.71; Zn 54: -2.80 1.83 -0.51; Ga 40: -1.04 2.98 1.59; Zn 51: 3.13 -2.00 -1.31; Ga 36: 0.27 -3.01 -2.33; In 16: 3.70 -0.25 1.54; Zn 66: 1.81 -0.52 -3.55; Ga 41: 1.01 -1.18 3.57; O 112: -0.95 -1.93 -3.28", "about_this_form": ["Its H is bonded as at charge +1, and metals nearby trap the two further electrons. Except in Ga-rich films with no In, such forms nearly always lie over their site's form at +1 in HSE06, even with the Fermi level at the conduction edge.", "The film doesn't go back once this defect is undone, so its changes include a lasting rearrangement."], "atoms": [{"line": "O 1s of atom 105", "is": "the most changed O within 4 Å", "neighbours_(and_how_many_O_each_metal_has)": "Ga at 1.88 Å (4 O), In at 2.12 Å (5 O), In at 2.20 Å (6 O)", "from_the_defect_Å": 3.09, "in_the_perfect_film": "Ga at 1.91 Å (4 O), Zn at 2.03 Å (4 O), In at 2.14 Å (5 O), In at 2.55 Å (6 O)", "moved_from_there_Å": 0.27, "initial-state_shift_in_r²SCAN_eV": -0.14, "of_which_the_change_from_the_perfect_film_eV": -0.47, "shift_with_the_hole_eV": {"r²SCAN": -0.1, "LAK": -0.05, "HSE06": -0.09}}, {"line": "Ga 2p of atom 35", "is": "the nearest metal to an H on metal", "neighbours": "O at 1.84, 1.87 and 1.87 Å; H at 1.56 Å; nearest metal Zn at 3.14 Å", "from_the_defect_Å": 1.56, "in_the_perfect_film": "O at 1.81, 1.83, 1.85 and 1.86 Å; nearest metal Zn at 2.85 Å", "moved_from_there_Å": 0.23, "initial-state_shift_in_r²SCAN_eV": 0.22, "of_which_the_change_from_the_perfect_film_eV": 0.36, "shift_with_the_hole_eV": {"r²SCAN": 0.05, "LAK": 0.08, "HSE06": 0.03}}, {"line": "In 3d of atom 12", "is": "a metal with a share of the trapped electrons", "neighbours": "O at 2.14, 2.14, 2.31 and 2.58 Å; H at 2.31 Å; nearest metal Zn at 2.60 Å", "from_the_defect_Å": 2.27, "in_the_perfect_film": "O at 2.11, 2.13, 2.14, 2.24, 2.28 and 2.32 Å; nearest metal Ga at 3.02 Å", "moved_from_there_Å": 0.27, "s_electrons_gained_in_r²SCAN": 0.19, "initial-state_shift_in_r²SCAN_eV": 0.05, "of_which_the_change_from_the_perfect_film_eV": 0.1, "shift_with_the_hole_eV": {"r²SCAN": -0.43, "LAK": -0.43, "HSE06": -0.51}}, {"line": "Zn 2p of atom 66", "is": "a metal with a share of the trapped electrons", "neighbours": "O at 1.88, 2.14 and 2.14 Å; nearest metal In at 2.60 Å", "from_the_defect_Å": 3.89, "in_the_perfect_film": "O at 1.87, 1.90, 2.04 and 2.06 Å; nearest metal Zn at 2.93 Å", "moved_from_there_Å": 0.82, "s_electrons_gained_in_r²SCAN": 0.08, "initial-state_shift_in_r²SCAN_eV": 0.64, "of_which_the_change_from_the_perfect_film_eV": 0.57, "shift_with_the_hole_eV": {"r²SCAN": 0.01, "LAK": -0.04, "HSE06": -0.01}}], "other_atoms_within_4_Å": {"columns": "the atom (and its neighbours), its distance from the defect in Å, its initial-state shift in r²SCAN, and the change in that from the perfect film, in eV", "rows": ["O 122 (InGaZn) 2.44 -0.31 0.18", "Ga 29 (4 O) 2.57 0.03 0.10", "O 139 (Ga3) 2.76 0.76 0.00", "O 154 (InGaZn) 2.79 -0.02 0.28", "O 134 (Ga2Zn) 2.87 0.30 0.00", "O 95 (In2Zn2) 2.95 -0.49 -0.02", "O 94 (Ga2Zn) 2.95 0.29 0.12", "O 114 (InGa2) 3.11 0.08 0.01", "O 127 (In2Ga) 3.28 -0.04 -0.09", "Zn 54 (4 O) 3.38 -0.24 0.03", "Ga 40 (4 O) 3.53 -0.27 0.03", "Zn 51 (4 O) 3.81 0.53 0.60", "Ga 36 (4 O, was 5 O) 3.81 0.00 -0.43", "In 16 (6 O) 3.85 -0.10 0.00", "Ga 41 (4 O) 3.89 0.32 0.07", "O 112 (InGa2Zn) 3.93 0.04 -0.36"]}, "initial-state_shifts_in_r²SCAN_of_the_cell's_95_O": {"mean_change_from_the_perfect_film_of_the_10_within_4_Å_eV": -0.03, "greatest_eV": {"here": 1.17, "at_the_same_sites_in_the_perfect_film": 1.17}, "number_over_+0.8_eV": {"here": 1, "at_the_same_sites_in_the_perfect_film": 2}}, "rough_addition_to_the_shifts_beside_the_defect_if_it_were_alone,_with_no_background_or_free_carriers,_as_a_point_charge_in_the_film's_calculated_static_permittivity_eV": -0.24, "mean_seconds_for_one_hole_on_16_vCPUs,_with_the_last_two_starting_from_r²SCAN's_orbitals": {"the start in PBEsol": 330, "r²SCAN": 516, "LAK": 644, "HSE06": 3242}, "run_times": ["r²SCAN ground state, with core levels and field gradients, in VASP, 2 runs (168 atoms): 510 to 1,008 s each on 16 vCPUs (AMD EPYC, Intel Xeon).", "single points with a core hole in r²SCAN, then LAK, then HSE06, in VASP, 4 runs (168 atoms): 3,821 to 5,643 s each on 16 vCPUs (AMD EPYC).", "LAK ground state, with core levels and field gradients, in VASP (168 atoms): 753 s on 16 vCPUs (AMD EPYC).", "HSE06 ground state, with core levels and field gradients, in VASP (168 atoms): 3,128 s on 16 vCPUs (AMD EPYC)."]}